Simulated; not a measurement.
{"formula": "MgCrO(PO4)", "space_group": "C2/c", "property": "orbital make-up of the electronic states", "method": {"name": "r²SCAN+U (U = 1 eV on Cr), with Löwdin's projections of the states", "program": "our DFT code", "known_error": "In our tests on eleven compounds of Cr to Ni, VASP's U, which acts on other orbitals than our DFT code's, gave the d states 1 to 9 points more of the valence edge, in one made the lowest empty state another band's, and moved the d states' centre up by up to 0.4 eV and the anion's p down by up to 0.6 in the five where those were compared, while another choice of orbitals often changes a share by 10 to 60% of itself."}, "notes": ["Our DFT code projects the states on free atoms' orbitals, made orthogonal by Löwdin's method, and our own script averages over energy, so counts and shares are approximate.", "A shell's centre is the mean energy of the middle 80% of its filled states, over all its element's atoms, and its marks are the means around their 10% and 90% points. Its count includes its share of the bonds, so a formally empty shell has one too.", "What a shell has below the lowest energy that is counted, as in the 2s bands of N, O and F, is left out, so its count can be short.", "Energies are from the valence-band top, and states are counted down to −12 eV. A shell may have gaps between its marks, so its centre is a mean and needn't be a level. Weight in a distant band can pull a mark far out, and the centre too.", "The U lowers the filled states of the shell that it acts on and raises the empty ones, so these figures depend on its size.", "The shares of the highest filled and the lowest empty state are means over any states that are degenerate with them. Those within 0.3 eV can differ, since a flatter band nearby can outweigh that state.", "The rest of the states lies in shells that aren't named, such as most elements' outer s, or in no orbital, as between the atoms. Most metals' empty p shells aren't projected on, so their neighbours' counts and shares take in part of that weight.", "The remaining notes are on the crystal's structure and ground state.", "In our tests on oxides, the gap in r²SCAN with a U missed measured ones by 0.5 eV on average, and was about as often too wide as too narrow.", "r²SCAN+U can choose the wrong magnetic order, or give one to a crystal that really has none."], "structure": {"cell": {"a": 7.168, "b": 8.06, "c": 6.961, "beta": 117.42}, "sites": [["Mg", "4e", 0, 0.3148, 0.25], ["Cr", "4a", 0, 0, 0], ["P", "4e", 0, 0.6454, 0.25], ["O", "4e", 0, 0.0828, 0.25], ["O", "8f", 0.0284, 0.248, 0.5817], ["O", "8f", 0.183, 0.4799, 0.8602]], "relaxed_in": "r²SCAN+U (U = 1 eV on Cr)", "starting_structure": "a calculated one from the Alexandria database"}, "values": {"filled_shells": {"Cr 3d": {"electrons_per_atom": 4.0, "centre_eV": -2.67, "lower_mark_eV": -6.2, "upper_mark_eV": -0.3}, "P 3p": {"electrons_per_atom": 1.1, "centre_eV": -7.31, "lower_mark_eV": -8.1, "upper_mark_eV": -4.6}, "O 2p": {"electrons_per_atom": 5.1, "centre_eV": -4.65, "lower_mark_eV": -8.1, "upper_mark_eV": -2.1}}, "shares_within_0.3_eV_of_the_valence_band_top_percent": {"Cr 3d": 49, "O 2p": 47, "the rest": 4}, "shares_within_0.3_eV_of_the_conduction_band_bottom_percent": {"Cr 3d": 75, "O 2p": 13, "P 3p": 1, "the rest": 11}, "shares_of_the_highest_filled_state_percent": {"O 2p": 51, "Cr 3d": 44, "the rest": 4}, "shares_of_the_lowest_empty_state_percent": {"Cr 3d": 77, "O 2p": 8, "P 3p": 2, "the rest": 13}}, "ground_state": {"method": "r²SCAN+U", "program": "our DFT code", "energy_above_hull_meV_per_atom": 104, "magnetic_order": "antiferromagnetic"}, "run_times": {"this_property": ["Our DFT code, r²SCAN+U single point with density of states (32 atoms, 48 k-points, 567-point k-mesh for the density of states, spin-polarised): 89 s on 16 vCPUs (AMD EPYC)."]}}